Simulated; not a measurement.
{"formula": "La3MgPt2AuIn2", "space_group": "Amm2", "property": "orbital make-up of the electronic states", "method": {"name": "r²SCAN, with Löwdin's projections of the states", "program": "our DFT code", "known_error": "In our tests on 61 crystals, our DFT code and VASP agreed within 0.05 eV on a centre and 1 point on a share nine times in ten, but another choice of orbitals often changes a share by 10 to 60% of itself, and typically moves a centre by 0.1 eV, or by 0.3 for an early metal's d and 0.7 for a metal's p."}, "notes": ["Our DFT code projects the states on free atoms' orbitals, made orthogonal by Löwdin's method, and our own script averages over energy, so counts and shares are approximate.", "A shell's centre is the mean energy of the middle 80% of its filled states, over all its element's atoms, and its marks are the means around their 10% and 90% points. Its count includes its share of the bonds, so a formally empty shell has one too.", "Energies are from the Fermi level, and states are counted down to −12 eV, or −17 for La 5d, In 5s and In 5p. A shell may have gaps between its marks, so its centre is a mean and needn't be a level. Weight in a distant band can pull a mark far out, and the centre too.", "Densities of states are of both spins, and are converged to about 5%, except beside narrow peaks and in dips. Those at the Fermi level are averaged over about 0.1 eV, so beside a steep edge they take in its tail.", "The rest of the states lies in shells that aren't named, such as most elements' outer s, or in no orbital, as between the atoms. Most metals' empty p shells aren't projected on, so their neighbours' counts and shares take in part of that weight.", "The d shell of La is wide enough to take in part of the neighbours' states, so its weight in the filled states and at the Fermi level can be too high.", "The f shell of La is empty in the free atom, so its count is mixed in from other states, and its weight in the filled states and at the Fermi level depends much on the projection.", "These states are calculated without spin–orbit coupling, which would split Au 5d, In 5p and Pt 5d."], "values": {"filled_shells": {"La 5d": {"electrons_per_atom": 2.2, "centre_eV": -2.4, "lower_mark_eV": -5.2, "upper_mark_eV": -0.3}, "La 4f": {"electrons_per_atom": 0.2, "centre_eV": -1.86, "lower_mark_eV": -4.0, "upper_mark_eV": -0.2}, "Pt 5d": {"electrons_per_atom": 9.0, "centre_eV": -3.27, "lower_mark_eV": -3.9, "upper_mark_eV": -2.5}, "Au 5d": {"electrons_per_atom": 9.6, "centre_eV": -5.07, "lower_mark_eV": -5.8, "upper_mark_eV": -4.3}, "In 5s": {"electrons_per_atom": 1.2, "centre_eV": -5.53, "lower_mark_eV": -7.8, "upper_mark_eV": -1.9}, "In 5p": {"electrons_per_atom": 2.2, "centre_eV": -2.34, "lower_mark_eV": -5.6, "upper_mark_eV": -0.3}}, "states_at_the_fermi_level_per_eV_per_atom": 0.72, "mean_states_per_eV_per_atom_in_ranges_from_the_fermi_level": {"−1.5 to 0 eV": 0.51, "−0.3 to 0 eV": 0.67, "0 to 0.3 eV": 0.6, "0 to 1.5 eV": 0.58}, "shares_at_the_fermi_level_percent": {"La 5d": 45, "In 5p": 25, "La 4f": 6, "Pt 5d": 5, "Au 5d": 1, "In 5s": 1, "the rest": 16}, "states_at_the_fermi_level_per_eV_per_atom_of_its_element": {"La 5d": 0.98, "La 4f": 0.14, "Pt 5d": 0.17, "Au 5d": 0.083, "In 5s": 0.037, "In 5p": 0.81}}, "structure": {"cell": {"a": 4.179, "b": 13.49, "c": 7.759}, "sites": [["La", "2a", 0, 0, 0], ["La", "4d", 0, 0.211, 0.3762], ["Mg", "2b", 0.5, 0, 0.3372], ["Pt", "4e", 0.5, 0.1645, 0.0886], ["Au", "2a", 0, 0, 0.5656], ["In", "4e", 0.5, 0.1224, 0.708]], "relaxed_in": "r²SCAN", "starting_structure": "a calculated one from the Open Quantum Materials Database"}, "ground_state": {"method": "r²SCAN", "program": "our DFT code", "energy_above_hull_meV_per_atom": 0, "magnetic_order": "none"}, "notes_on_the_results": {"notes": ["Within 1.5 eV of the Fermi level the density of states, per eV and atom and averaged over about 0.1 eV, is highest (0.93) at the upper end of that range. Within 1.5 eV of the Fermi level it is lowest (0.24) at −1.35 eV."]}, "run_times": {"this_property": ["Our DFT code, r²SCAN single point with density of states (9 atoms, 324 k-points, 1,600-point k-mesh for the density of states): 62 s on 16 vCPUs (AMD EPYC)."]}}